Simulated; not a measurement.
{"formula": "SrZr(AsO4)2", "space_group": "C2/m", "property": "elastic stiffness", "method": {"name": "r²SCAN, from the stresses under strains of about 1% with the atoms relaxed, at 0 K", "program": "dft", "known_error": "In our tests of r²SCAN on semiconductors and insulators without moments, the bulk modulus was typically 6% from the measured one (167 crystals), and the shear modulus 4%, mostly too high (57)."}, "notes": ["The constants are the independent ones, in Voigt's notation, with x along a and y in the plane of a and b.", "The first three moduli are a polycrystal's, as Hill's means of Reuss's and Voigt's bounds, and they give the sound speeds and the Debye temperature. The hydrostatic bulk modulus is a single crystal's, in the limit of zero pressure. The minimum conductivity is Cahill's estimate of what vibrations alone would carry in the same solid fully disordered, at high temperature, and isn't the crystal's.", "An elastically stable crystal can still have unstable vibrations.", "The remaining notes are on the crystal's structure and ground state.", "The gap in r²SCAN is typically 20 to 30% too narrow, by our tests."], "caution": "Some of these results are doubtful; see the notes after them.", "structure": {"cell": {"a": 8.453, "b": 5.604, "c": 7.6, "beta": 92.16}, "sites": [["Sr", "2a", 0, 0, 0], ["Zr", "2c", 0, 0, 0.5], ["As", "4i", 0.3668, 0, 0.7289], ["O", "4i", 0.2377, 0, 0.5549], ["O", "4i", 0.2931, 0, 0.9268], ["O", "8j", 0.0197, 0.2511, 0.2941]], "relaxed_in": "r²SCAN", "starting_structure": "a calculated one, made by putting other elements into a structure from the Materials Project or the Crystallography Open Database and relaxing it with the learned potential PET-OMat"}, "values": {"bulk_modulus_GPa": 55.6, "shear_modulus_GPa": 36.2, "young_modulus_GPa": 89.3, "poisson_ratio": 0.23, "elastically_stable": true, "elastic_constants_GPa": {"C11": 69.9, "C12": 41.0, "C13": 24.9, "C22": 178, "C23": 52.6, "C33": 102, "C44": 54.4, "C55": 37.3, "C66": 29.5, "C15": -18.9, "C25": -19.2, "C35": -10.0, "C46": -13.9}, "density_g_per_cm3": 4.22, "hydrostatic_bulk_modulus_GPa": 46.0, "bulk_modulus_bounds_GPa": [46.0, 65.2], "shear_modulus_bounds_GPa": [32.8, 39.7], "universal_anisotropy_index": 1.5, "bulk_over_shear_modulus": 1.53, "young_moduli_along_x_y_z_GPa": [53.1, 137, 83.7], "linear_compressibilities_along_x_y_z_per_TPa": [13.6, 1.55, 6.61], "longitudinal_sound_speed_km_per_s": 4.97, "transverse_sound_speed_km_per_s": 2.93, "mean_sound_speed_km_per_s": 3.25, "debye_temperature_K": 392, "minimum_lattice_thermal_conductivity_W_per_m_K": 0.99}, "ground_state": {"method": "r²SCAN", "program": "dft", "energy_above_hull_meV_per_atom": 14, "magnetic_order": "none"}, "notes_on_the_results": {"notes": ["The crystal is so anisotropic that its polycrystal's bulk modulus, and what follows from that, is only a rough guide."]}, "run_times": {"this_property": ["r²SCAN relaxation in a fixed cell for the elastic constants, 9 runs (12 atoms, 100 k-points): from 6 s (1 step) to 13 s (6 steps) on 16 vCPUs, summing to 93 s."]}}